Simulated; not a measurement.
{"formula": "Sn2WO5", "space_group": "P2_1/c", "property": "electric field gradients and quadrupole couplings", "method": {"name": "r²SCAN+rVV10", "program": "dft", "known_error": "In our tests on 74 crystals, 83 quadrupole couplings of various elements lay typically 10% from the measured ones, and within 25% four times in five, though small ones can be far off."}, "notes": ["The gradients are for atoms at rest. Vzz is the tensor's principal value of largest size. A coupling is the size of eQVzz/h, for the isotope's tabulated quadrupole moment Q (Stone, IAEA, INDC(NDS)-0833, 2021). A site's number counts its element's sites in the structure's order.", "Spin–orbit coupling is left out, which can move the gradients at and beside Sn and W. In our tests it moved some heavy elements' by next to nothing, and Bi's in Bi₂Se₃ by over half.", "We haven't compared a gradient at W1 and W2 with measurement, so the known error doesn't cover it.", "The remaining notes are on the crystal's structure and ground state.", "The gap in r²SCAN+rVV10 is typically 20 to 30% too narrow, by our tests."], "caution": "Some of these results are doubtful; see the notes after them.", "values": {"sites": {"Sn1": {"Vzz_1e21_V_per_m2": -21.1, "asymmetry": 0.07}, "Sn2": {"Vzz_1e21_V_per_m2": -26.9, "asymmetry": 0.03}, "Sn3": {"Vzz_1e21_V_per_m2": -19.7, "asymmetry": 0.05}, "Sn4": {"Vzz_1e21_V_per_m2": -27.1, "asymmetry": 0.18}, "W1": {"Vzz_1e21_V_per_m2": 16.6, "asymmetry": 0.58}, "W2": {"Vzz_1e21_V_per_m2": 16.5, "asymmetry": 0.85}, "O1": {"Vzz_1e21_V_per_m2": -2.74, "asymmetry": 0.62, "Vzz_axis": "at 90° to its shortest bond (to W)", "isotope": "17O", "quadrupole_coupling_size_MHz": 1.7, "highest_NQR_line_MHz": 0.478}, "O2": {"Vzz_1e21_V_per_m2": -3.33, "asymmetry": 0.17, "Vzz_axis": "towards a neighbouring W", "isotope": "17O", "quadrupole_coupling_size_MHz": 2.06, "highest_NQR_line_MHz": 0.615}, "O3": {"Vzz_1e21_V_per_m2": -4.17, "asymmetry": 0.8, "Vzz_axis": "at 78° to its shortest bond (to W)", "isotope": "17O", "quadrupole_coupling_size_MHz": 2.58, "highest_NQR_line_MHz": 0.706}, "O4": {"Vzz_1e21_V_per_m2": -2.49, "asymmetry": 0.69, "Vzz_axis": "at 89° to its shortest bond (to W)", "isotope": "17O", "quadrupole_coupling_size_MHz": 1.54, "highest_NQR_line_MHz": 0.428}, "O5": {"Vzz_1e21_V_per_m2": -5.54, "asymmetry": 0.22, "Vzz_axis": "at 88° to its shortest bond (to W)", "isotope": "17O", "quadrupole_coupling_size_MHz": 3.43, "highest_NQR_line_MHz": 1.02}, "O6": {"Vzz_1e21_V_per_m2": 3.6, "asymmetry": 0.31, "Vzz_axis": "at 24° to its shortest bond (to W)", "isotope": "17O", "quadrupole_coupling_size_MHz": 2.23, "highest_NQR_line_MHz": 0.657}, "O7": {"Vzz_1e21_V_per_m2": -2.05, "asymmetry": 0.75, "Vzz_axis": "at 18° to its shortest bond (to W)", "isotope": "17O", "quadrupole_coupling_size_MHz": 1.27, "highest_NQR_line_MHz": 0.35}, "O8": {"Vzz_1e21_V_per_m2": -5.16, "asymmetry": 0.64, "Vzz_axis": "along a", "isotope": "17O", "quadrupole_coupling_size_MHz": 3.19, "highest_NQR_line_MHz": 0.897}, "O9": {"Vzz_1e21_V_per_m2": -4.71, "asymmetry": 0.19, "Vzz_axis": "at 89° to its shortest bond (to W)", "isotope": "17O", "quadrupole_coupling_size_MHz": 2.91, "highest_NQR_line_MHz": 0.868}, "O10": {"Vzz_1e21_V_per_m2": 2.79, "asymmetry": 0.4, "Vzz_axis": "at 12° to its shortest bond (to W)", "isotope": "17O", "quadrupole_coupling_size_MHz": 1.72, "highest_NQR_line_MHz": 0.502}}}, "structure": {"cell": {"a": 7.943, "b": 13.651, "c": 10.61, "beta": 114.41}, "sites": [["Sn", "4e", 0.059, 0.1501, 0.1083], ["Sn", "4e", 0.1931, 0.0982, 0.7984], ["Sn", "4e", 0.2601, 0.6476, 0.041], ["Sn", "4e", 0.4036, 0.6019, 0.7297], ["W", "4e", 0.2243, 0.168, 0.4626], ["W", "4e", 0.4317, 0.6736, 0.3954], ["O", "4e", 0.0161, 0.2157, 0.4862], ["O", "4e", 0.1479, 0.0587, 0.3755], ["O", "4e", 0.1756, 0.2372, 0.2921], ["O", "4e", 0.2212, 0.7193, 0.4167], ["O", "4e", 0.3082, 0.1134, 0.6507], ["O", "4e", 0.3119, 0.1809, 0.0617], ["O", "4e", 0.3516, 0.5633, 0.3046], ["O", "4e", 0.3741, 0.7419, 0.2206], ["O", "4e", 0.4825, 0.119, 0.9201], ["O", "4e", 0.4856, 0.1773, 0.5161]], "relaxed_in": "r²SCAN+rVV10", "starting_structure": "a calculated one from the Materials Project"}, "ground_state": {"method": "r²SCAN+rVV10", "program": "dft", "energy_above_hull_meV_per_atom": 29, "magnetic_order": "none"}, "notes_on_the_results": {"notes": ["By Löwdin's projections, O5's p orbital along the axis of Vzz holds 1.78 electrons, and the two across it 1.62 each on average; O8's p orbital along the axis of Vzz holds 1.76 electrons, and the two across it 1.62 each on average; O9's p orbital along the axis of Vzz holds 1.76 electrons, and the two across it 1.62 each on average. These counts move charge from anions to cations, so they compare only between sites with like neighbours, and to about 0.03 electron. In our tests an imbalance of under 0.2 electron followed the gradient poorly.", "Where the asymmetry is near 1, Vzz's sign and axis say little."]}, "run_times": {"this_property": ["r²SCAN+rVV10 single point with electric field gradients (64 atoms, 40 k-points): 58 s on 16 vCPUs (AMD EPYC).", "r²SCAN+rVV10 single point (64 atoms, 40 k-points): 97 s on 16 vCPUs (AMD EPYC).", "Together these used 41 vCPU-minutes."]}}